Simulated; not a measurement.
{"reaction": "Pt(dmp)2 → Pt(dmp) + dmp", "what": "Loss of dmp from bis(3-dimethylaminopropyl)platinum as a radical, in the gas", "ligands": {"dmp": "3-dimethylaminopropyl"}, "about": "Each species is calculated as one uncharged molecule in vacuum, in its lowest form found, whatever its form in a real solid, liquid or vapour. Molecules are chosen to fill series, and some have never been made.", "series": ["Loss of dmp from M(dmp)2 as a radical, in the gas", "Loss of X from PtX2 as a radical, in the gas"], "method": {"program": "The DFT code, in Gaussian basis sets, with all electrons and scalar relativity (X2C).", "structures": "Shapes, conformers and spins were searched with the learned potential OrbMol-v2. The lowest few of each spin were then relaxed in PBE0-D3(BJ), which also gave the harmonic vibrations. That used x2c-TZVPPall on C and H, and the energies' basis on other atoms.", "energies": "Single points on those structures, each with a search for lower electronic states, in x2c-TZVPPall (quadruple zeta from K on) with added diffuse functions, and with no counterpoise correction. Open shells are unrestricted, and so is a singlet where that lowers it. Each species has the spin that is lowest in ωB97M-V, which is the main method. ωB97M(2) is a double hybrid. Its second-order term can fail badly for a partly filled d shell, above all in the first row.", "CCSD(T)": "On restricted Hartree–Fock orbitals, in x2c-TZVPPall, plus MP2's change on going to x2c-QZVPPall with added diffuse functions. Hf to Hg instead have cc-pwCVTZ-PP and cc-pwCVQZ-PP, with core potentials. The valence is correlated, with any shells just under it, and the rest is frozen. It isn't extrapolated to a complete basis.", "thermal_terms": "An ideal gas at 1 bar, of rigid rotors with PBE0-D3(BJ)'s unscaled harmonic vibrations. The entropy of modes under about 100 cm⁻¹ is damped by Grimme's formula. Only one conformer counts, so entropies and free energies of floppy molecules are rough. All the methods share these terms, and the spin–orbit shift.", "charges_and_bond_orders": "Intrinsic charges and spin populations come from the DFT code's own form of intrinsic atomic orbitals, and bond orders are Wiberg–Mayer indices in similar orbitals.", "spin_orbit_coupling": "Its shift is that of self-consistent two-component PBE0, in a triple-zeta basis with spin–orbit core potentials on heavy atoms. A light degenerate radical has its first-order lowering instead, and a free F, Cl or Br atom has its hydride's shift plus that lowering (an atom's from the DFT code's built-in PBE atom)."}, "check_against_measurements": "This reaction counts as unchecked, as the check had too few cases like it. On 30 measured transition metals' bond enthalpies (nearly all to F, Cl or methyl, and none of them to Zr or Hf), ωB97M-V is off by a mean of 18 kJ/mol (4.8%), and passes the marks that were set beforehand.", "check_of_the_search": "Of 139 random reactions that were searched again, with 2.5 times the effort and other random starts, 0 of 263 species and 2 of 32 saddles came out over 4 kJ/mol lower. The largest fall in a barrier was 41 kJ/mol (13%). The reaction enthalpies moved by a mean of 0.1 kJ/mol (0.04%). That leaves out 1 whose repeat hadn't ended.", "products_less_reactants": {"enthalpy_at_298_K_kJ_per_mol": {"ωB97M-V": 423.3, "PBE0-D3(BJ)": 407.9, "r²SCAN-D4": 396.3, "ωB97M(2)": 448.1, "CCSD(T)": 434.5}, "agreement": "The 5 values agree on its sign. They span 52 kJ/mol, or 12% of ωB97M-V's.", "its_parts_kJ_per_mol": {"ωB97M-V electronic energy": 440.6, "spin–orbit shift": -1.7, "PBE0-D3(BJ) zero-point energy": -20.6, "heating to 298 K": 5.1}, "PBE0-D3(BJ)_entropy_at_298_K_J_per_mol_K": 257, "ωB97M-V_Gibbs_energy_at_1_bar_kJ_per_mol": {"298 K": 347, "500 K": 294, "700 K": 242}, "D3(BJ)_dispersion's_part_of_PBE0's_value_kJ_per_mol": 32.2}, "the_broken_bond_in_PBE0-D3(BJ)": {"ligand": "dmp", "binds": "by 2 of its 2 possible donor atoms", "distances_Å": {"Pt–C": 2.019, "Pt–N": 2.232}, "sum_of_those_bonds'_orders": 0.97, "ligand's_intrinsic_charge_e": -0.19, "ligand's_Bader_charge_e": -0.13, "electronic_energy_to_part_the_unrelaxed_fragments_kJ_per_mol": 480, "their_relaxation_afterwards_kJ_per_mol": {"the rest": -5, "the ligand": -50}}, "ceilings_on_the_rate": {"method": "A rough ceiling, as no path was searched: the equilibrium constant, times the rate at which the two products would rejoin if every collision of hard spheres 5 Å across did so, and at most kT/h. A barrier to rejoining, a change of spin or the need to line up makes the real rate lower, perhaps by powers of ten. It's the forward rate alone, in the high-pressure limit, so a small molecule at a reactor's pressure can be far slower, and a surface far faster. The rates aren't checked against measurements, and an error of 10 kJ/mol changes one 8-fold at 300 °C. The methods share their entropies, whose error can be tenfold too, and isn't in the spread.", "200 °C": {"log10_of_the_rate_per_s": {"ωB97M-V": -23.6, "PBE0-D3(BJ)": -21.8, "r²SCAN-D4": -20.6, "ωB97M(2)": -26.3, "CCSD(T)": -24.8}, "spread_across_methods_in_powers_of_ten": 5.7, "in_ωB97M-V": {"set_by": "the products' parting", "ΔH_kJ_per_mol": 423, "log10_of_the_prefactor_of_exp(−ΔH/RT)_per_s": 23.2}}, "300 °C": {"log10_of_the_rate_per_s": {"ωB97M-V": -15.4, "PBE0-D3(BJ)": -14.0, "r²SCAN-D4": -13.0, "ωB97M(2)": -17.7, "CCSD(T)": -16.4}, "spread_across_methods_in_powers_of_ten": 4.7, "in_ωB97M-V": {"set_by": "the products' parting", "ΔH_kJ_per_mol": 423, "log10_of_the_prefactor_of_exp(−ΔH/RT)_per_s": 23.1}}, "400 °C": {"log10_of_the_rate_per_s": {"ωB97M-V": -9.7, "PBE0-D3(BJ)": -8.5, "r²SCAN-D4": -7.6, "ωB97M(2)": -11.6, "CCSD(T)": -10.6}, "spread_across_methods_in_powers_of_ten": 4.0, "in_ωB97M-V": {"set_by": "the products' parting", "ΔH_kJ_per_mol": 422, "log10_of_the_prefactor_of_exp(−ΔH/RT)_per_s": 23.0}}}, "species": [{"species": "Pt(dmp)2", "name": "bis(3-dimethylaminopropyl)platinum", "formula": "C10H24N2Pt", "spin": "singlet", "spins_tried": ["singlet", "triplet"], "starts_relaxed": {"by the learned potential": 38, "by DFT, until clearly higher": 3}, "in_PBE0-D3(BJ)": {"bonds_to_the_centre": [{"ligand": "dmp", "count": 2, "binds": "by 2 of its 2 possible donor atoms", "distances_Å": {"Pt–C": 2.019, "Pt–N": 2.232}, "sum_of_those_bonds'_orders": 0.97, "ligand's_intrinsic_charge_e": -0.19}], "angles_degrees": {"C–Pt–C": [91], "C–Pt–N": [83, 174], "N–Pt–N": [103]}, "centre's_charge_e": {"intrinsic": 0.37, "Bader": 0.27}, "dipole_moment_D": 4.74, "highest_filled_level_eV": -5.2, "orbital_gap_eV": 4.86, "zero_point_energy_kJ_per_mol": 888.7, "entropy_at_298_K_J_per_mol_K": 510, "strongest_harmonic_infrared_bands_[cm⁻¹,km/mol]": [[2993, 242], [2999, 307], [3026, 194], [3055, 71], [3092, 68]], "atoms_Å": "Pt 0.000 0.000 0.000; C 0.320 0.450 -1.942; C -0.560 1.620 -2.367; C -1.919 1.446 -1.734; N -1.796 1.299 -0.267; C -3.046 0.760 0.255; C -1.547 2.605 0.342; H 0.064 -0.433 -2.544; H 1.375 0.666 -2.140; H -0.120 2.572 -2.053; H -0.683 1.689 -3.454; H -2.611 2.271 -1.958; H -2.366 0.521 -2.106; H -3.204 -0.240 -0.147; H -3.898 1.398 -0.020; H -3.002 0.702 1.342; H -0.608 3.011 -0.027; H -2.362 3.305 0.112; H -1.469 2.496 1.422; C 1.696 -1.095 0.053; C 1.711 -1.990 1.286; C 1.154 -1.205 2.449; N -0.185 -0.668 2.122; C -0.518 0.376 3.084; C -1.181 -1.736 2.211; H 1.823 -1.688 -0.858; H 2.549 -0.404 0.096; H 1.111 -2.890 1.121; H 2.717 -2.341 1.547; H 1.093 -1.790 3.378; H 1.801 -0.344 2.635; H 0.184 1.202 2.978; H -1.527 0.743 2.902; H -0.473 -0.006 4.114; H -1.197 -2.171 3.221; H -0.954 -2.514 1.487; H -2.167 -1.337 1.984"}}, {"species": "Pt(dmp)", "name": "(3-dimethylaminopropyl)platinum", "formula": "C5H12NPt", "spin": "doublet", "⟨S²⟩_in_ωB97M-V": 0.754, "spins_tried": ["doublet", "quartet"], "starts_relaxed": {"by the learned potential": 30, "by DFT, until clearly higher": 2}, "in_PBE0-D3(BJ)": {"bonds_to_the_centre": [{"ligand": "dmp", "count": 1, "binds": "by 2 of its 2 possible donor atoms", "distances_Å": {"Pt–C": 1.989, "Pt–N": 2.258}, "sum_of_those_bonds'_orders": 1.33, "ligand's_intrinsic_charge_e": 0.0}], "angles_degrees": {"C–Pt–N": [85]}, "centre's_charge_e": {"intrinsic": 0.01, "Bader": -0.08}, "centre's_intrinsic_spin_population": 0.77, "dipole_moment_D": 4.02, "highest_filled_level_eV": -4.57, "orbital_gap_eV": 3.39, "zero_point_energy_kJ_per_mol": 441.5, "entropy_at_298_K_J_per_mol_K": 398, "strongest_harmonic_infrared_bands_[cm⁻¹,km/mol]": [[1495, 39], [2993, 106], [3003, 102], [3035, 60], [3103, 40]], "atoms_Å": "Pt 0.000 0.000 0.000; C -1.981 -0.176 0.061; C -2.525 0.108 -1.331; C -1.637 -0.536 -2.379; N -0.244 -0.080 -2.244; C 0.675 -1.012 -2.880; C -0.067 1.258 -2.797; H -2.394 0.506 0.809; H -2.203 -1.205 0.369; H -2.589 1.185 -1.505; H -3.542 -0.283 -1.451; H -1.635 -1.617 -2.227; H -1.991 -0.339 -3.401; H 0.476 -1.096 -3.958; H 1.699 -0.663 -2.743; H 0.575 -1.992 -2.417; H 0.961 1.581 -2.642; H -0.288 1.267 -3.874; H -0.723 1.960 -2.288"}}, {"species": "dmp", "name": "3-dimethylaminopropyl radical", "formula": "C5H12N", "smiles": "[CH2]CCN(C)C", "spin": "doublet", "⟨S²⟩_in_ωB97M-V": 0.753}], "run_times": ["search over shapes, conformers and spins, with the learned potential OrbMol-v2, 3 runs (18 to 37 atoms): 28 to 227 s each on 4 vCPUs (AMD EPYC, Intel Xeon).", "PBE0-D3(BJ) relaxations and vibrations, in the DFT code (37 atoms): 690 s on 16 vCPUs (AMD EPYC).", "single points in four functionals, with PBE0's charges and bond orders, in the DFT code (37 atoms): 469 s on 16 vCPUs (AMD EPYC).", "PBE0-D3(BJ) relaxations and vibrations, in the DFT code, 2 runs (18 to 19 atoms): 72 to 762 s each on 8 vCPUs (AMD EPYC).", "single points in four functionals, with PBE0's charges and bond orders, in the DFT code, 2 runs (18 to 19 atoms): 45 to 512 s each on 8 vCPUs (AMD EPYC).", "PBE0 single points without and with spin–orbit coupling, in the DFT code (37 atoms): 48 s on 16 vCPUs (AMD EPYC).", "CCSD(T) in a triple-zeta basis, and MP2 in a quadruple-zeta one, in the DFT code, 2 runs (19 to 37 atoms): 75 to 101 s each on one H200.", "PBE0 single points without and with spin–orbit coupling, in the DFT code (19 atoms): 136 s on 8 vCPUs (AMD EPYC).", "PBE0 single points without and with spin–orbit coupling, in the DFT code (18 atoms): 68 s on 4 vCPUs (AMD EPYC).", "CCSD(T) in a triple-zeta basis, and MP2 in a quadruple-zeta one, in the DFT code (18 atoms): 506 s on 16 vCPUs (AMD EPYC).", "PBE0-D3(BJ) single points of the two unrelaxed fragments, in the DFT code (19 atoms): 20 s on 16 vCPUs (AMD EPYC)."]}